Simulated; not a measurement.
{"formula": "AlTi2O4", "space_group": "I-4", "property": "electric field gradients and quadrupole couplings", "method": {"name": "r²SCAN+U (U = 1.4 eV on Ti)", "program": "dft", "known_error": "In our tests on 74 crystals, none a known magnet or with a U, 83 quadrupole couplings lay typically 10% from the measured ones, but small ones can be far off, and in four salts with nearly degenerate d orbitals Fe's Mössbauer splittings were mostly 1.6 to 3 times too large."}, "notes": ["The gradients are for atoms at rest. Vzz is the tensor's principal value of largest size. A coupling is the size of eQVzz/h, for the isotope's tabulated quadrupole moment Q (Stone, IAEA, INDC(NDS)-0833, 2021). A site's number counts its element's sites in the structure's order.", "The gradients are those of the magnetic state, whose order, uneven filling of the orbitals or slight distortion can give a site a gradient or an asymmetry that the structure's symmetry forbids. Where it makes a site's atoms differ, the largest is given. An NQR line leaves out the hyperfine field of that order, which would split it.", "The remaining notes are on the crystal's structure and ground state.", "r²SCAN+U can choose the wrong magnetic order, or give one to a crystal that really has none.", "A U can give moments to a compound with one d electron that really has none, as it does the metal SrVO₃, and VO₂, whose ions really pair.", "With a U, an order of the d orbitals can distort a crystal far more than it really does."], "caution": "Some of these results are doubtful; see the notes after them.", "structure": {"cell": {"a": 5.915, "c": 8.44}, "sites": [["Al", "2a", 0, 0, 0], ["Al", "2c", 0, 0.5, 0.25], ["Ti", "8g", 0.0006, 0.2431, 0.6255], ["O", "8g", 0.0073, 0.2463, 0.8763], ["O", "8g", 0.0078, 0.7417, 0.3744]], "relaxed_in": "r²SCAN+U (U = 1.4 eV on Ti)", "starting_structure": "a calculated one from the Open Quantum Materials Database"}, "values": {"sites": {"Al1": {"Vzz_1e21_V_per_m2": -0.061, "asymmetry": 0.92, "Vzz_axis": "along c", "isotope": "27Al", "quadrupole_coupling_size_MHz": 0.218, "highest_NQR_line_MHz": 0.058}, "Al2": {"Vzz_1e21_V_per_m2": -0.48, "asymmetry": 0.23, "Vzz_axis": "along c", "isotope": "27Al", "quadrupole_coupling_size_MHz": 1.7, "highest_NQR_line_MHz": 0.504}, "Ti": {"Vzz_1e21_V_per_m2": 3.92, "asymmetry": 0.82, "isotope": "49Ti", "quadrupole_coupling_size_MHz": 23.4, "highest_NQR_line_MHz": 4.65}, "O1": {"Vzz_1e21_V_per_m2": 3.11, "asymmetry": 0.28, "isotope": "17O", "quadrupole_coupling_size_MHz": 1.92, "highest_NQR_line_MHz": 0.568}, "O2": {"Vzz_1e21_V_per_m2": 2.8, "asymmetry": 0.4, "isotope": "17O", "quadrupole_coupling_size_MHz": 1.73, "highest_NQR_line_MHz": 0.505}}}, "ground_state": {"method": "r²SCAN+U", "program": "dft", "energy_above_hull_meV_per_atom": 12, "magnetic_order": "antiferromagnetic"}, "notes_on_the_results": {"notes": ["By Löwdin's projections, Al1's p orbital along the axis of Vzz holds 0.41 electrons, and the two across it 0.41 each on average; Al2's p orbital along the axis of Vzz holds 0.42 electrons, and the two across it 0.41 each on average. These counts move charge from anions to cations, so they compare only between sites with like neighbours, and to about 0.03 electron. In our tests an imbalance of under 0.2 electron followed the gradient poorly.", "Where the asymmetry is near 1, Vzz's sign and axis say little.", "The remaining notes are on the crystal's structure and ground state.", "The crystal's structure is within 0.1 Å of space group Fd-3m.", "The crystal's relaxation began in space group Fd-3m with 14 atoms in the primitive cell, and didn't keep that symmetry.", "Learned potentials relaxed some other structures of this formula and put them higher, and DFT didn't calculate them, so one may still be lower.", "The lowest calculated mixture of competing phases rests on the fitted energy of Ti, with which that metal's compounds are usually off by 0.1 eV for each of its atoms, and seldom by over 0.3. Alloys and other metal-rich compounds of Ti are left out in r²SCAN+U, and one of them might lower the mixture.", "The electrons with a U may settle in several states, and this is the lowest that a search found in this cell."]}, "run_times": {"this_property": ["r²SCAN+U single point with electric field gradients (28 atoms, 150 k-points, spin-polarised): 72 s on 16 vCPUs (AMD EPYC).", "r²SCAN+U single point (28 atoms, 150 k-points, spin-polarised): 1.9 min on 16 vCPUs (AMD EPYC).", "Together these used 49 vCPU-minutes."]}}